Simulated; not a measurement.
{"formula": "KClF", "space_group": "I4/mmm", "property": "refractive index and optical absorption", "method": {"name": "r²SCAN by independent particles, moved to HSE06's gap, without excitons, local fields, phonons or spin–orbit coupling", "program": "dft", "known_error": "In our tests on 54 crystals with direct gaps over 1.2 eV, it missed the refractive index measured below the gap by 3% on average, while Abbe numbers were about a quarter too high, and absorption near the edge was often only half the measured."}, "notes": ["Local fields, which are strong in a molecule or a molecular ion, would lower the index most along its bonds, and can halve the birefringence.", "The onsets rest on HSE06's gap, which is too narrow in such halides, and leave out excitons, which lower a real edge and so take back part of that error. In our tests on five, that gap lay from 1.5 eV under the measured edge of absorption to 0.3 above it.", "Coordinates of k are in the reciprocal axes of the conventional cell.", "The remaining notes are on the crystal's structure and ground state.", "The gap of a halide in r²SCAN is typically 25 to 35% too narrow, by our tests."], "values": {"refractive_index_at_long_wavelengths": 1.64, "electronic_permittivity": 2.74, "refractive_index_at_589_nm": 1.67, "refractive_index_at_589_nm_by_polarisation": {"across c": 1.46, "along c": 2.09}, "birefringence_at_long_wavelengths": 0.549, "birefringence_at_589_nm": 0.63, "abbe_number": 25, "onset_of_direct_absorption_at_1_per_μm_eV": 5.04, "onset_above_band_gap_eV": 0.66, "onset_of_direct_absorption_at_10_per_μm_eV": 5.12, "direct_absorption_at_589_nm_per_μm": 0, "efficiency_of_an_ideal_solar_cell_0.5_μm_thick_by_direct_absorption_percent": 0.0}, "structure": {"cell": {"a": 3.765, "c": 18.482}, "sites": [["K", "4e", 0, 0, 0.1718], ["Cl", "4e", 0, 0, 0.4437], ["F", "4e", 0, 0, 0.3131]], "relaxed_in": "r²SCAN", "starting_structure": "a calculated one, made by putting other elements into a structure from the Materials Project or the Crystallography Open Database and relaxing it with the learned potential PET-OMat"}, "ground_state": {"method": "r²SCAN", "program": "dft", "energy_above_hull_meV_per_atom": 0, "magnetic_order": "none"}, "notes_on_the_results": {"notes": ["Every transition is moved up by 1.22 eV, which makes the least direct gap 4.48 eV, as in HSE06. The band gap in HSE06 is 4.38 eV, and without phonons nothing is absorbed between the two.", "The transition across r²SCAN's least direct gap, at the zone-boundary point k = (0, 0, 1), is forbidden or nearly so: its Kane energy 2|p|²/m is under 0.01 eV. The first transition at that point whose mean Kane energy is 1 eV or more lies 0.58 eV higher.", "Direct absorption that is under 1 per μm, but can still matter in a thick piece, begins at the least direct gap of 4.48 eV.", "Some polarisation reaches 1 per μm at 5.03 eV, and at 5.43 eV all of them do, a spread of 0.41 eV. By axis, it is first reached at 5.43 eV across c and 5.03 eV along c.", "Up to 11 eV, the mean ε₂, smoothed by 0.1 eV, has peaks of 16 at 5.5 eV and 4.1 at 9.7 eV.", "The mean indices, the absorption, its onsets and the efficiency are from n and k averaged over the three principal polarisations, whose permittivities are the eigenvalues of the complex tensor. The electronic permittivity is the mean of those eigenvalues in the static limit, and so needn't be the mean index squared.", "At photon energies where a polarisation has a negative ε₁ and an ε₂ under 0.05, it reflects light and hardly absorbs it, so its k counts as zero in the absorption, the onsets and the efficiency."]}, "run_times": {"this_property": ["HSE06 single point with band energies (6 atoms, 49 k-points, bands at 4 k-points): 5 s on 16 vCPUs (Intel Xeon).", "r²SCAN single point with independent-particle optics (6 atoms, 128 k-points, 64-point k-mesh for the optics, 49 bands, k·p interpolation between the k-points): 27 s on 4 vCPUs (Intel Xeon).", "r²SCAN single point with independent-particle optics (6 atoms, 128 k-points, 1 k-point for the optics, 12 empty bands): 7 s on 4 vCPUs (Intel Xeon).", "Together these used 3.6 vCPU-minutes."]}}